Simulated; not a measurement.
{"formula": "EuAsO2Br", "space_group": "P2_1/m", "property": "orbital make-up of the electronic states", "method": {"name": "r²SCAN, with Löwdin's projections of the states", "program": "our DFT code", "known_error": "In our tests on 61 crystals, our DFT code and VASP agreed within 0.05 eV on a centre and 1 point on a share nine times in ten, but another choice of orbitals often changes a share by 10 to 60% of itself, and typically moves a centre by 0.1 eV, or by 0.3 for an early metal's d and 0.7 for a metal's p."}, "notes": ["Our DFT code projects the states on free atoms' orbitals, made orthogonal by Löwdin's method, and our own script averages over energy, so counts and shares are approximate.", "A shell's centre is the mean energy of the middle 80% of its filled states, over all its element's atoms, and its marks are the means around their 10% and 90% points. Its count includes its share of the bonds, so a formally empty shell has one too.", "What a shell has below the lowest energy that is counted, as in the 2s bands of N, O and F, is left out, so its count can be short.", "Energies are from the valence-band top, and states are counted down to −12 eV, or −17 for As 4s. A shell may have gaps between its marks, so its centre is a mean and needn't be a level. Weight in a distant band can pull a mark far out, and the centre too.", "The shares of the highest filled and the lowest empty state are means over any states that are degenerate with them. Those within 0.3 eV can differ, since a flatter band nearby can outweigh that state.", "The rest of the states lies in shells that aren't named, such as most elements' outer s, or in no orbital, as between the atoms. Most metals' empty p shells aren't projected on, so their neighbours' counts and shares take in part of that weight.", "The d shell of Eu is wide enough to take in part of the neighbours' states, so its weight in the filled states can be too high.", "These states are calculated without spin–orbit coupling, which would split Br 4p and Eu 4f.", "The remaining notes are on the crystal's structure and ground state.", "r²SCAN can make the volume of a compound of divalent Eu 5% too small.", "r²SCAN puts europium's filled 4f states too high, so the real gap may be much wider than r²SCAN's.", "r²SCAN can choose the wrong magnetic order, or give one to a crystal that really has none."], "caution": "The crystal's structure or ground state is in some doubt; see the notes after the results.", "structure": {"cell": {"a": 7.112, "b": 4.164, "c": 7.175, "beta": 103.66}, "sites": [["Eu", "2e", 0.1945, 0.25, 0.4242], ["As", "2e", 0.1254, 0.25, 0.9141], ["O", "2e", 0.9511, 0.25, 0.0668], ["O", "2e", 0.9873, 0.25, 0.6755], ["Br", "2e", 0.5727, 0.25, 0.2934]], "relaxed_in": "r²SCAN", "starting_structure": "a calculated one from the Open Quantum Materials Database"}, "values": {"filled_shells": {"Eu 5d": {"electrons_per_atom": 0.9, "centre_eV": -5.61, "lower_mark_eV": -8.0, "upper_mark_eV": -3.7}, "Eu 4f": {"electrons_per_atom": 6.9, "centre_eV": -0.14, "lower_mark_eV": -0.2, "upper_mark_eV": 0.0}, "As 4s": {"electrons_per_atom": 1.4, "centre_eV": -10.44, "lower_mark_eV": -13.3, "upper_mark_eV": -3.7}, "As 4p": {"electrons_per_atom": 1.7, "centre_eV": -6.89, "lower_mark_eV": -9.1, "upper_mark_eV": -3.7}, "O 2p": {"electrons_per_atom": 4.6, "centre_eV": -6.22, "lower_mark_eV": -8.7, "upper_mark_eV": -4.4}, "Br 4p": {"electrons_per_atom": 5.4, "centre_eV": -4.74, "lower_mark_eV": -5.5, "upper_mark_eV": -4.0}}, "shares_within_0.3_eV_of_the_valence_band_top_percent": {"Eu 4f": 98, "Eu 5d": 1}, "shares_within_0.3_eV_of_the_conduction_band_bottom_percent": {"As 4p": 63, "Eu 5d": 10, "O 2p": 8, "Eu 4f": 3, "Br 4p": 1, "the rest": 14}, "shares_of_the_highest_filled_state_percent": {"Eu 4f": 97, "O 2p": 1, "Br 4p": 1}, "shares_of_the_lowest_empty_state_percent": {"As 4p": 60, "Eu 5d": 13, "Eu 4f": 7, "O 2p": 6, "the rest": 14}, "other_spins_edge_below_the_valence_band_top_eV": 3.14, "other_spins_edge_above_the_conduction_band_bottom_eV": 0.05, "top_and_bottom_have_opposite_spins": false}, "ground_state": {"method": "r²SCAN", "program": "our DFT code", "energy_above_hull_meV_per_atom": 78, "magnetic_order": "ferromagnetic", "kind_of_order_is_decided_in_this_method": false}, "notes_on_the_results": {"notes": ["The remaining notes are on the crystal's structure and ground state.", "The magnetic order is undecided, since the lowest states are too close to rank with confidence."]}, "run_times": {"this_property": ["Our DFT code, r²SCAN single point with density of states (10 atoms, 175 k-points, 832-point k-mesh for the density of states, spin-polarised): 68 s on 16 vCPUs (Intel Xeon)."]}}